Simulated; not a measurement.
{"formula": "CoNiP", "space_group": "F-43m", "property": "band gap", "method": {"name": "HSE06, without phonons or spin–orbit coupling", "program": "dft", "known_error": "In our tests HSE06 closed several narrow gaps, of up to 0.3 eV, and an optical one of 0.75 eV. A zero can also be false where the real crystal has a lower symmetry."}, "notes": ["The run keeps the crystal's symmetry, so it could miss a gap that needs orbitals or charges to order.", "The remaining notes are on the crystal's structure and ground state.", "r²SCAN can give a metal moments that are too large, or that the real one lacks, and can choose the wrong order."], "values": {"band_gap_eV": 0.0, "sizes_of_the_largest_moments_within_atomic_spheres_μB": {"Co": 1.39}}, "structure": {"cell": {"a": 5.162}, "sites": [["Co", "4a", 0, 0, 0], ["Ni", "4b", 0.5, 0.5, 0.5], ["P", "4c", 0.25, 0.25, 0.25]], "relaxed_in": "r²SCAN", "starting_structure": "a calculated one from the Alexandria database"}, "ground_state": {"method": "r²SCAN", "program": "dft", "energy_above_hull_meV_per_atom": 0, "band_gap_eV": 0.0, "magnetic_order": "antiferromagnetic"}, "run_times": {"this_property": ["HSE06 single point with band energies (6 atoms, 216 k-points, bands at 8 k-points, spin-polarised): 27 s on 16 vCPUs (AMD EPYC).", "HSE06 single point (6 atoms, 216 k-points, spin-polarised): 18 s on 16 vCPUs (AMD EPYC).", "Together these used 12 vCPU-minutes."]}}